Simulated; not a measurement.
{"formula": "Zr9Co2P4", "space_group": "P4/mbm", "property": "electric field gradients and quadrupole couplings", "method": {"name": "r²SCAN", "program": "dft", "known_error": "In our tests on 74 crystals, none a known magnet or with a U, 83 quadrupole couplings lay typically 10% from the measured ones, but small ones can be far off, and in four salts with nearly degenerate d orbitals Fe's Mössbauer splittings were mostly 1.6 to 3 times too large."}, "notes": ["The gradients are for atoms at rest. Vzz is the tensor's principal value of largest size. A coupling is the size of eQVzz/h, for the isotope's tabulated quadrupole moment Q (Stone, IAEA, INDC(NDS)-0833, 2021). A site's number counts its element's sites in the structure's order.", "The gradients are those of the magnetic state, whose order, uneven filling of the orbitals or slight distortion can give a site a gradient or an asymmetry that the structure's symmetry forbids. Where it makes a site's atoms differ, the largest is given. An NQR line leaves out the hyperfine field of that order, which would split it.", "The remaining notes are on the crystal's structure and ground state.", "r²SCAN puts the magnetic metals Cr, Fe and Co too low in energy beside many of their compounds, so one that has been made can seem unstable, most of all where that element is among its competing phases.", "r²SCAN can give a metal moments that are too large, or that the real one lacks, and can choose the wrong order."], "caution": "Some of these results are doubtful; see the notes after them.", "structure": {"cell": {"a": 12.087, "c": 3.676}, "sites": [["Zr", "2a", 0, 0, 0], ["Zr", "4g", 0.0976, 0.5976, 0], ["Zr", "4h", 0.3796, 0.8796, 0.5], ["Zr", "8j", 0.1054, 0.8197, 0.5], ["Co", "4g", 0.2502, 0.7502, 0], ["P", "8i", 0.0559, 0.2254, 0]], "relaxed_in": "r²SCAN", "starting_structure": "a calculated one from the Materials Project"}, "values": {"sites": {"Zr1": {"Vzz_1e21_V_per_m2": -6.86, "asymmetry": 0.0, "isotope": "91Zr", "quadrupole_coupling_size_MHz": 29.2, "highest_NQR_line_MHz": 8.76}, "Zr2": {"Vzz_1e21_V_per_m2": -6.74, "asymmetry": 0.28, "isotope": "91Zr", "quadrupole_coupling_size_MHz": 28.7, "highest_NQR_line_MHz": 8.48}, "Zr3": {"Vzz_1e21_V_per_m2": -3.16, "asymmetry": 0.12, "isotope": "91Zr", "quadrupole_coupling_size_MHz": 13.4, "highest_NQR_line_MHz": 4.02}, "Zr4": {"Vzz_1e21_V_per_m2": -4.03, "asymmetry": 0.76, "isotope": "91Zr", "quadrupole_coupling_size_MHz": 17.1, "highest_NQR_line_MHz": 4.72}, "Co": {"Vzz_1e21_V_per_m2": -0.75, "asymmetry": 0.41, "Vzz_axis": "at right angles to c (towards a neighbouring Zr)", "isotope": "59Co", "quadrupole_coupling_size_MHz": 7.66, "highest_NQR_line_MHz": 1.61}, "P": {"Vzz_1e21_V_per_m2": 0.7, "asymmetry": 0.78}}}, "ground_state": {"method": "r²SCAN", "program": "dft", "energy_above_hull_meV_per_atom": 3, "magnetic_order": "antiferromagnetic"}, "notes_on_the_results": {"notes": ["By Löwdin's projections, Co's d orbitals hold 7.80 electrons, and dxy + dx²−y² − (dxz + dyz)/2 − dz² is +0.01, with z along the axis of Vzz. These counts move charge from anions to cations, so they compare only between sites with like neighbours, and to about 0.03 electron. A positive imbalance makes Vzz more positive, but uneven p orbitals, which aren't counted, often outweigh it.", "At Zr1, Zr2, Zr3, Zr4 and P, a coarser mesh of k-points may change the gradient by up to a quarter, or by 0.04 × 10²¹ V/m² where it is small."]}, "run_times": {"this_property": ["r²SCAN single point with electric field gradients, 2 runs (60 atoms, spin-polarised): 2.0 min (54 k-points) and 2.4 min (90 k-points) on 16 vCPUs (Intel Xeon).", "r²SCAN single point (60 atoms, 80 k-points, spin-polarised): 4.5 min on 16 vCPUs (Intel Xeon).", "Together these used 2.4 vCPU-hours."]}}